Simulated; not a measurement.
{"formula": "Sc2RhAg", "space_group": "Fm-3m", "property": "relaxed structure and formation energy", "method": {"name": "r²SCAN", "program": "dft", "known_error": "On alloys and other crystals with few anions or none in our tests, it missed measured formation enthalpies by 0.05 eV per atom and volumes by 1.5% on average. Its competing phases and elements may have used any of our builds. Put on one zero, their energies agreed within 0.13 meV per atom in nine of ten, but about one magnetic run in fifty ended in another state."}, "notes": ["A learned potential took the relaxation's first steps, and DFT finished it. No distortion of lower symmetry was looked for, except any that an order of spins or orbitals brings, so the crystal may be unstable against one.", "The hull is built from a list of measured and predicted phases of these elements, in the same method. Most of those were relaxed by a learned potential and then loosely by DFT, which in a few left the potential's cell as it was.", "In our tests the cohesive energies of 22 transition metals missed by 0.4 eV per atom on average, and a compound carries its elements' errors in proportion.", "The states at the Fermi level are averaged over about 0.1 eV.", "The formation energy is relative to hcp Sc (ferromagnetic in r²SCAN, unlike the real metal; the moments lower that metal by about 40 meV per Sc atom), fcc Rh and fcc Ag."], "values": {"formation_energy_eV_per_atom": -0.623, "energy_above_hull_meV_per_atom": 47, "cohesive_energy_eV_per_atom": 4.71, "band_gap_eV": 0.0, "states_at_fermi_level_per_eV_per_atom": 0.62, "unenhanced_sommerfeld_coefficient_mJ_per_K2_per_mol_of_atoms": 1.47, "density_g_per_cm3": 6.89, "volume_Å3_per_atom": 18.11, "magnetic_order": "none", "dimensions_of_bonding": 3, "is_polar": false, "nearest_neighbours_Å": {"Sc–Ag": 2.87, "Sc–Rh": 2.87}, "neighbours": {"Sc": "4 Ag at 2.87 Å, 4 Rh at 2.87 Å and 6 Sc at 3.31 Å", "Rh": "8 Sc at 2.87 Å and 6 Ag at 3.31 Å", "Ag": "8 Sc at 2.87 Å and 6 Rh at 3.31 Å"}, "lowest_mixture_of_other_formulas": [{"formula": "Sc5Rh4Ag", "space_group": "P4/mmm", "share_of_atoms": 0.625, "formation_energy_eV_per_atom": -0.912, "structure_is_from": "OQMD"}, {"formula": "ScAg", "space_group": "Pm-3m", "share_of_atoms": 0.375, "formation_energy_eV_per_atom": -0.266, "structure_is_from": "the Materials Project"}], "energy_above_that_mixture_meV_per_atom": 47}, "structure": {"cell": {"a": 6.618}, "sites": [["Sc", "8c", 0.25, 0.25, 0.25], ["Rh", "4a", 0, 0, 0], ["Ag", "4b", 0.5, 0.5, 0.5]], "relaxed_in": "r²SCAN", "before_relaxation": {"source": "a calculated one from the Alexandria database", "space_group": "Fm-3m", "cell": {"a": 6.656}, "sites": [["Sc", "8c", 0.25, 0.25, 0.25], ["Rh", "4a", 0, 0, 0], ["Ag", "4b", 0.5, 0.5, 0.5]]}}, "notes_on_the_results": {"notes": ["Another structure of this formula, one from Alexandria in space group P4/mmm, lies 35 meV per atom below the crystal. That structure has a formation energy of −0.658 eV per atom and 18.2 Å³ per atom, and is listed with 4 atoms in its primitive cell. On its own mesh of k-points, that structure's gap is zero in r²SCAN.", "The relaxed crystal is itself among the listed phases, one built by analogy.", "No lower state came from starting with parallel or opposed spins."]}, "run_times": {"relaxation_and_ground_state": ["The learned potential PET-MAD, first guess at the structure, which DFT may not use (4 atoms): 11 s on 4 vCPUs (Intel Xeon).", "r²SCAN single point, 8 runs: from 3 s (4 atoms, 432 k-points, light settings) to 12 s (8 atoms, 256 k-points, spin-polarised, light settings) on 4 vCPUs (AMD EPYC), summing to 49 s.", "r²SCAN relaxation, 2 runs (4 atoms): 5 s (8×8×8 k-mesh, 3 steps) and 8 s (14×14×14 k-mesh, 2 steps) on 4 vCPUs (AMD EPYC).", "r²SCAN single point with band energies (4 atoms, 9×9×9 k-mesh, bands at 108 k-points): 7 s on 4 vCPUs (AMD EPYC).", "Together these used 5.3 vCPU-minutes."]}}